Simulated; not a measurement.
{"formula": "Na4MgNi4O10", "space_group": "P1", "property": "relaxed structure and formation energy", "method": {"name": "r²SCAN+U (U = 2.4 eV on Ni)", "program": "dft", "known_error": "On oxides and halides with a U in our tests, it missed measured formation enthalpies by 0.03 eV per atom and volumes by 1% on average. Its competing phases and elements may have used any of our builds. Put on one zero, their energies agreed within 0.13 meV per atom in nine of ten, but about one magnetic run in fifty ended in another state."}, "notes": ["A learned potential took the relaxation's first steps, and DFT finished it. No distortion of lower symmetry was looked for, except any that an order of spins or orbitals brings, so the crystal may be unstable against one.", "The hull is built from a list of measured and predicted phases of these elements, in the same method. Most of those were relaxed by a learned potential and then loosely by DFT, which in a few left the potential's cell as it was.", "The energies of the metals with a U, and of O₂, F₂ and Cl₂, each have a shift that is fitted to measured formation enthalpies.", "A label such as Na1 counts that element's sites, in the structure's order.", "The formation energy is relative to bcc Na, hcp Mg, Ni's fitted energy and O₂'s fitted energy.", "The relaxed crystal is itself among the listed phases, one from the Materials Project.", "In our tests on oxides, the gap in r²SCAN with a U missed measured ones by 0.5 eV on average, and was about as often too wide as too narrow.", "r²SCAN+U can choose the wrong magnetic order, or give one to a crystal that really has none."], "caution": "Some of these results are doubtful; see the notes after them.", "structure": {"cell": {"a": 4.966, "b": 6.27, "c": 6.96, "alpha": 109.45, "beta": 96.54, "gamma": 104.39}, "sites": [["Na", "1a", 0, 0, 0], ["Na", "1a", 0.1949, 0.4328, 0.4415], ["Na", "1a", 0.5845, 0.1939, 0.2041], ["Na", "1a", 0.787, 0.6286, 0.6313], ["Mg", "1a", 0.3952, 0.3136, 0.8164], ["Ni", "1a", 0.1921, 0.9149, 0.4149], ["Ni", "1a", 0.5918, 0.7105, 0.2171], ["Ni", "1a", 0.7924, 0.1202, 0.6158], ["Ni", "1a", 0.9904, 0.5115, 0.0224], ["O", "1a", 0.0697, 0.4416, 0.7559], ["O", "1a", 0.0843, 0.9928, 0.6731], ["O", "1a", 0.2833, 0.8192, 0.148], ["O", "1a", 0.2966, 0.4114, 0.1118], ["O", "1a", 0.505, 0.8003, 0.4835], ["O", "1a", 0.5048, 0.239, 0.5341], ["O", "1a", 0.7024, 0.6353, 0.9592], ["O", "1a", 0.7303, 0.2123, 0.9125], ["O", "1a", 0.8771, 0.0101, 0.32], ["O", "1a", 0.8776, 0.5833, 0.2837]], "relaxed_in": "r²SCAN+U (U = 2.4 eV on Ni)", "before_relaxation": {"source": "a calculated one from the Materials Project", "space_group": "P1", "cell": {"a": 5.022, "b": 6.367, "c": 7.04, "alpha": 109.57, "beta": 96.47, "gamma": 104.42}, "sites": [["Na", "1a", 0, 0, 0], ["Na", "1a", 0.2001, 0.4313, 0.4402], ["Na", "1a", 0.5878, 0.193, 0.2015], ["Na", "1a", 0.7926, 0.6267, 0.6295], ["Mg", "1a", 0.3994, 0.314, 0.8147], ["Ni", "1a", 0.1953, 0.9122, 0.4141], ["Ni", "1a", 0.5954, 0.7093, 0.2161], ["Ni", "1a", 0.796, 0.1191, 0.6141], ["Ni", "1a", 0.9949, 0.5113, 0.0205], ["O", "1a", 0.0769, 0.4439, 0.7553], ["O", "1a", 0.0875, 0.9929, 0.6738], ["O", "1a", 0.2874, 0.8172, 0.1462], ["O", "1a", 0.3001, 0.4118, 0.1099], ["O", "1a", 0.5057, 0.7965, 0.4816], ["O", "1a", 0.5089, 0.2371, 0.532], ["O", "1a", 0.708, 0.6351, 0.9585], ["O", "1a", 0.7355, 0.2135, 0.9101], ["O", "1a", 0.8806, 0.0092, 0.3213], ["O", "1a", 0.8808, 0.5821, 0.2814]]}}, "values": {"formation_energy_eV_per_atom": -1.459, "energy_above_hull_meV_per_atom": 11, "band_gap_eV": 0.53, "gap_is_direct": false, "least_direct_gap_eV": 0.59, "density_g_per_cm3": 4.39, "volume_Å3_per_atom": 10.17, "magnetic_order": "ferromagnetic", "kind_of_order_is_decided_in_this_method": false, "net_moment_μB_per_formula_unit": 2.0, "dimensions_of_bonding": 3, "is_polar": true, "nearest_neighbours_Å": {"Ni–O": 1.84, "Mg–O": 2.03, "Na–O": 2.26}, "neighbours": {"Na1 and Na4": "6 O at 2.28 to 2.45 Å", "Na2": "6 O at 2.33 to 2.52 Å [NaO₆ octahedron, angles 72 to 110°]", "Na3": "6 O at 2.26 to 2.38 Å [NaO₆ octahedron, angles 72 to 112°]", "Mg": "6 O at 2.03 to 2.09 Å [MgO₆ octahedron, angles 79 to 101°]", "Ni1 and Ni3": "6 O at 1.88 to 2.10 Å [NiO₆ octahedron, uneven bonds, angles 78 to 103°]", "Ni2 and Ni4": "6 O at 1.84 to 1.95 Å [NiO₆ octahedron, angles 81 to 98°]", "O1, O2, O7 and O8": "2 Ni at 1.84 to 2.03 Å, 1 Mg at 2.04 to 2.05 Å and 2 Na at 2.26 to 2.36 Å", "O3 and O5": "3 Ni at 1.88 to 1.99 Å and 2 Na at 2.31 to 2.36 Å", "O4 and O6": "2 Ni at 1.88 to 2.06 Å, 1 Mg at 2.03 to 2.09 Å and 3 Na at 2.31 to 2.44 Å", "O9 and O10": "3 Ni at 1.88 to 2.10 Å and 3 Na at 2.30 to 2.52 Å"}, "shortest_distances_of_other_pairs_Å": {"Na–Na": 2.7, "Mg–Ni": 2.83, "Ni–Ni": 2.83, "Na–Ni": 3.07, "Na–Mg": 3.07}, "lowest_mixture_of_other_formulas": [{"formula": "NaNiO2", "space_group": "C2/m", "share_of_atoms": 0.702, "formation_energy_eV_per_atom": -1.359, "structure_is_from": "the Materials Project"}, {"formula": "Mg6NiO8", "space_group": "Fm-3m", "share_of_atoms": 0.132, "formation_energy_eV_per_atom": -2.629, "structure_is_by_analogy": true}, {"formula": "Na2Ni3O6", "space_group": "C2/m", "share_of_atoms": 0.097, "formation_energy_eV_per_atom": -1.23, "structure_is_by_analogy": true}, {"formula": "NaO3", "space_group": "Imm2", "share_of_atoms": 0.07, "formation_energy_eV_per_atom": -0.729, "structure_is_from": "the Materials Project"}], "energy_above_that_mixture_meV_per_atom": 11}, "notes_on_the_results": {"notes": ["Another state ties with parallel spins, which are shown by convention.", "Through their 6 O, Na1 and Na4 each share edges with 4 Na, 1 Mg and 5 Ni, and corners with 2 Mg and 4 Ni. Through their 6 O, Na2 and Na3 each share edges with 5 Na, 1 Mg and 5 Ni, and corners with 1 Mg and 5 Ni. Through its 6 O, Mg shares edges with 4 Na and 6 Ni, and corners with 6 Na. Through their 6 O, Ni1 and Ni2 each share edges with 5 Na, 1 Mg and 5 Ni, and corners with 5 Na. Through their 6 O, Ni3 and Ni4 each share edges with 5 Na, 2 Mg and 4 Ni, and corners with 4 Na.", "Learned potentials relaxed some other structures of this formula and put them higher, and DFT didn't calculate them, so one may still be lower.", "The magnetic order is undecided, since the lowest states are too close to rank with confidence.", "The gap depends on the order: in r²SCAN+U and on the same k-points, another state, with opposed spins and no net moment, has a gap that is 0.13 eV wider.", "Occupations of the d shells' natural orbitals, out of 1 for each spin, with U = 2.4 eV on Ni: Ni1, majority 1.00 × 2, 0.99 × 2, 0.60 and minority 1.00, 0.99 × 2, 0.35, 0.25; Ni2, majority 1.00 × 2, 0.99, 0.56, 0.53 and minority 1.00 × 3, 0.53, 0.51; Ni3, majority 1.00 × 2, 0.99 × 2, 0.61 and minority 1.00 × 2, 0.99, 0.36, 0.24; Ni4, 1.00 × 2, 0.99, 0.54, 0.53 in both spins.", "The electrons with a U may settle in several states, and this is the lowest that a search found in this cell.", "The band gap is indirect, from the zone-boundary point k = (0.5, 0, −0.5) to a point near k = (−0.41, 0.49, 0.17). Both edges of the gap belong to the majority spin. The least direct gap within one spin lies at a point near k = (−0.42, 0.48, 0.15). Here k is in the reciprocal axes of the conventional cell."]}, "run_times": {"relaxation_and_ground_state": ["The learned potential PET-OMat, first guess at the structure, which DFT may not use (19 atoms): 12 s on 4 vCPUs (AMD EPYC).", "r²SCAN+U single point (19 atoms, 48 k-points, spin-polarised): 25 s on 16 vCPUs (AMD EPYC).", "r²SCAN+U single point, 34 runs: from 26 s (19 atoms, 60 k-points, spin-polarised, light settings) to 5.2 min (19 atoms, 288 k-points, spin-polarised) on 4 vCPUs, summing to 53 min.", "r²SCAN+U single point (38 atoms, 120 k-points, spin-polarised): 6 s on one H100 GPU.", "r²SCAN+U search for the lowest filling of the orbitals, 3 runs (19 atoms, spin-polarised, light settings): from 59 s (12 k-points) to 77 s (18 k-points) on 4 vCPUs, summing to 3.5 min.", "r²SCAN+U relaxation (19 atoms, 120 k-points, spin-polarised, 6 steps): 7 s on one H100 GPU.", "r²SCAN+U relaxation (19 atoms, 240 k-points, spin-polarised, 8 steps): 89 s on 16 vCPUs (AMD EPYC).", "r²SCAN+U single point with band energies (19 atoms, 240 k-points, bands at 360 k-points, spin-polarised): 2.5 min on 16 vCPUs (Intel Xeon).", "r²SCAN+U single point with band energies (19 atoms, 240 k-points, bands at 39 k-points, spin-polarised): 5 s on one H100 GPU.", "r²SCAN+U single point with band energies (19 atoms, 240 k-points, bands at 30 k-points, spin-polarised): 2.5 min on 4 vCPUs (Intel Xeon 6975P-C).", "Together these used 5.1 vCPU-hours and 18 s of an H100."]}}